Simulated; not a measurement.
{"formula": "Ag2MgSiSe4", "space_group": "I-42m", "property": "large polarons", "method": {"name": "r²SCAN+rVV10, by Fröhlich's model and Feynman's solution of it, from the band masses, the Born charges and the vibrations at Γ, with the response to a field in r²SCAN", "program": "dft", "known_error": "In our tests on six simple semiconductors and halides, the electrons' coupling lay within 20% of the value that follows from measurements in five (listed by Devreese, arXiv:cond-mat/0004497) and was half of it in CuCl (whose measured phonon we took from memory), and holes, edges of d or f bands and compounds of Pb, Bi or Po weren't tested."}, "notes": ["Spin–orbit coupling is left out. Where an edge is made of the levels of Se, other than s levels, it can change that carrier's mass severalfold, and the other values change with the mass.", "Masses are in electron masses, at the polar phonons' energy from each band edge, and α is the Fröhlich coupling. The model leaves out short-range forces, which can trap a carrier whatever its α.", "Here k is in the reciprocal vectors of the cell that is given.", "The remaining notes are on the crystal's structure and ground state.", "r²SCAN+rVV10 puts Cu's and Ag's filled d levels too high, so such a compound's gap is typically 0.6 to 1.1 eV too narrow, and can close."], "caution": "Some of these results are doubtful; see the notes after them.", "values": {"electron_frohlich_coupling": 0.362, "electron_polaron_binding_meV": 12, "electron_polaron_mass_m_e": 0.18, "hole_frohlich_coupling": null, "hole_polaron_binding_meV": null, "hole_polaron_mass_m_e": null, "mean_longitudinal_polar_phonon_meV": 33}, "structure": {"cell": {"a": 5.743, "c": 12.034}, "sites": [["Ag", "4d", 0, 0.5, 0.25], ["Mg", "2a", 0, 0, 0], ["Si", "2b", 0, 0, 0.5], ["Se", "8i", 0.2267, 0.2267, 0.3874]], "relaxed_in": "r²SCAN+rVV10", "starting_structure": "a calculated one, made by putting other elements into a structure from the Materials Project or the Crystallography Open Database and relaxing it with the learned potential PET-OMat"}, "ground_state": {"method": "r²SCAN+rVV10", "program": "dft", "energy_above_hull_meV_per_atom": 55, "magnetic_order": "none"}, "notes_on_the_results": {"notes": ["ε∞ is 6.26 and ε₀ is 8.52, and 1/ε∞ − 1/ε₀, as a mean over directions, is 0.0425. The longitudinal polar modes that screen most lie between 18 and 53 meV.", "Electrons, at Γ: the conductivity mass is 0.17, and α uses ⟨√m⟩² = 0.17. Summed over the polar modes, α is 0.36, and with a mean phonon of 33 meV the length √(ħ/2mω) is 26.4 Å. The polaron is bound by 11.9 meV, and its mass is 0.18.", "Holes, at the zone-boundary point k = (0.5, 0.5, 0): the conductivity mass is 0.91, and α uses ⟨√m⟩² = 1.1. Summed over the polar modes, α is 0.91, and with a mean phonon of 33 meV the length √(ħ/2mω) is 10.1 Å. The polaron is bound by 30.1 meV, and its mass is 1.2. With the band's anisotropy, the coupling is taken to add to the polaron's mass as α = 1.28 would in a round band. By direction and band, the masses run from about 0.49 to 7.7 or more, so one mass stands for them only roughly. None of these numbers for the holes counts as a value, since in r²SCAN+rVV10 another valley at Γ, or a flat stretch of the band, lies within 0.05 eV of their edge, and the model leaves that out.", "With so narrow a calculated gap, ε∞ and a light band's mass can be far off, and the polarons' values with them."]}, "run_times": {"this_property": ["r²SCAN+rVV10 finite-difference Γ-point phonons with their ground state (8 atoms, 147 k-points): 63 s on 16 vCPUs (AMD EPYC).", "r²SCAN DFPT permittivity and Born charges with their ground state (8 atoms, 147 k-points, further k-points of its own for the field's response): 32 s on 16 vCPUs (AMD EPYC).", "r²SCAN+rVV10 single point with band energies, 4 runs (8 atoms, 75 k-points): from 8 s (bands at 3 k-points) to 16 s (bands at 42 k-points) on 4 vCPUs (AMD EPYC), summing to 46 s.", "Together these used 28 vCPU-minutes."]}}